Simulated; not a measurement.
{"material": "GaSe-type Ga₂SSe (S–Ga–Ga–Se from the bottom) on ZrS₂, antiparallel", "series": ["One layer on ZrS₂, antiparallel, on a common lattice: the upper layer changes", "GaSe-type Ga₂SSe (S–Ga–Ga–Se from the bottom) on one layer, antiparallel, on a common lattice: the lower layer changes"], "method": "Plane-wave PAW DFT in VASP, with static nuclei and a dipole correction, for a free-standing stack. It's relaxed in r²SCAN+rVV10 at 480 eV and 12×12 k-points, and again in each of rev-vdW-DF2, optB86b-vdW and LDA, on that method's own lattice. The layers are strained to one lattice, at which their tensions cancel, so there is no moiré. HSE06-D3(BJ) gives single points on the r²SCAN+rVV10 structures, at 350 eV and 9×9 k-points. Levels are generalised Kohn–Sham ones, on the mesh and the lines of symmetry, or for HSE06 on its mesh and at the main method's edges and valleys. Spin–orbit coupling is left out unless it's named, and starts with spin were tried in r²SCAN+rVV10. Each layer's type of structure is assumed, and it may never have been made in that form. The whole upper layer is shifted along the cell's long diagonal, and at each shift only its mean place in the plane is held. Each stacking keeps its symmetry, which in the hollows is threefold. Barriers and stresses are read from a Fourier series through those energies and slopes. Real bilayers switch by moving their walls, so the barrier gives no coercive field. The FFT grids are set by hand, so that compared runs share them, and VASP warns wherever one is under its accurate size.", "definitions": "In the eclipsed stacking the facing anions lie over each other, and the hollow ones are a third and two thirds of the cell's long diagonal from it. A stacking's letters are its planes' sites from the bottom, with capitals for the anions and a space between layers. Two layers are parallel if the sites run the same way from the first plane of each to its second. The binding energy is against the layers alone on the same lattice, per area of one interface, and a spacing is between the facing planes of atoms. The potential's step is the electrostatic potential in the vacuum above less that below, and so is positive where the dipole points up. An electron's vacuum level is that much higher below than above. The polarisation is the dipole per area, which is ε₀ times the step. The moved electrons are those that cross the middle of a gap as the layers are put together.", "known_errors": ["Against measurements, r²SCAN+rVV10's mean absolute error, as a share of their mean, is 16% for the steps of BN's and four dichalcogenides' parallel stacks of 2 to 6 layers (chiefly Wang et al., arXiv:2108.07659, and Cao et al., arXiv:2407.20303; 14 values, mostly too low; 18% in changes between like cases, with 13 of 16 the right way; mark met); 2.8% for a BN bilayer's steps up to 1.7 GPa (arXiv:2609.30491; 5 values, mostly too high; 13% in changes between like cases, with 10 of 10 the right way; mark met); 6% for the splittings at K between the layers of WSe₂ (2 values; 36% in changes between like cases, with 1 of 1 the right way; mark met); 7% for bilayers' shear modes (10 values, mostly too low; 29% in changes between like cases, with 4 of 4 the right way; mark met); 6% for their breathing modes (7 values, mostly too low; 48% in changes between like cases, with 5 of 5 the right way; mark met); 51% for a shear wall's width in WS₂ (Weston et al., arXiv:1911.12664, who don't define it; 1 value, too high; mark missed); 0.3% for hexagonal layers' lattice constants, against their bulk crystals' (11 values, mostly too high; 2.2% in changes between like cases, with 53 of 53 the right way; mark met); 1.6% for the distances between layers' middles, against their bulk crystals' (13 values, mostly too high; 3.4% in changes between like cases, with 67 of 67 the right way; mark met). The marks are our own, and were set beforehand.", "Barriers and binding energies weren't checked against measurements. In an early sample of these bilayers, the bridge's energy differs from the RPA's by 6% (40 cases, and 30% at worst) in r²SCAN+rVV10, and by 77% (40 cases, mostly above, and 124% at worst) in HSE06-D3(BJ). Neither the RPA nor HSE06-D3(BJ) has its own spacings, on which that energy depends steeply.", "The LDA has no long-range dispersion. Its binding energies in an early sample of bilayers differ from r²SCAN+rVV10's by 34% (144 cases, mostly below, and 50% at worst).", "In an early sample, Quantum ESPRESSO differs from VASP by 7% (47 cases, mostly below, and at worst −9.9 against +1.9 mV) in the step, and 11% (56 cases, mostly below, and 18% at worst) in the bridge's energy. Each such percentage is the sum of the differences' sizes over the sum of the values'. A later case can differ by more than the sample's worst.", "A Janus layer's own step differs between the codes through Quantum ESPRESSO's potentials, which were made for PBE. In one MoSSe layer its step is 11% under VASP's with PseudoDojo's and 5% over with SG15's, while harder potentials move VASP's by under 2%.", "Band edges and gaps weren't checked against measurements. These methods' gaps, HSE06's included, are usually under a free layer's quasiparticle gap."], "layers_from_the_bottom": [{"layer": "ZrS₂", "structure": "octahedral (T)", "r²SCAN+rVV10": {"own_lattice_constant_A": 3.677, "strain_percent": -0.18, "size_of_its_own_step_V": 0.0}}, {"layer": "GaSe-type Ga₂SSe (S–Ga–Ga–Se from the bottom)", "structure": "of GaSe's type", "r²SCAN+rVV10": {"own_lattice_constant_A": 3.664, "strain_percent": 0.16, "size_of_its_own_step_V": 0.215}}], "symmetry": "The two hollow stackings aren't related by symmetry, so they can differ in energy, and their dipoles needn't be opposite.", "lattice_constant_A": {"r²SCAN+rVV10": 3.67, "rev-vdW-DF2": 3.676, "optB86b-vdW": 3.669, "LDA": 3.614}, "binding_energy_in_the_lower_hollow_meV_per_A2": {"r²SCAN+rVV10": 16.0, "LDA": 10.63}, "stackings": {"first hollow": {"sites": "AbC AccA", "spacing_A": {"r²SCAN+rVV10": 3.089, "rev-vdW-DF2": 3.019, "optB86b-vdW": 3.021, "LDA": 2.882}, "potential's_step_mV": {"r²SCAN+rVV10": 244.3, "rev-vdW-DF2": 288.9, "optB86b-vdW": 289.9, "LDA": 277.1, "HSE06-D3(BJ)": 211.3}, "upward_force_left_on_the_upper_layer_eV_per_A_per_cell": {"HSE06-D3(BJ)": -0.084}, "electrons_moved_up_1e12_per_cm2": {"r²SCAN+rVV10": [-1.16]}, "shear_mode_of_rigid_layers_per_cm": {"r²SCAN+rVV10": 17.1, "rev-vdW-DF2": 17.1, "optB86b-vdW": 17.2, "LDA": 18.3}, "breathing_mode_of_rigid_layers_per_cm": {"r²SCAN+rVV10": 34.1, "rev-vdW-DF2": 34.9, "optB86b-vdW": 34.9, "LDA": 37.0}, "gap_eV": {"r²SCAN+rVV10": 0.985, "rev-vdW-DF2": 0.793, "rev-vdW-DF2 with spin–orbit coupling": 0.76, "optB86b-vdW": 0.797, "LDA": 0.647, "HSE06": 1.437}, "valence_and_conduction_edges_against_the_vacuum_above_eV": {"r²SCAN+rVV10": [-6.05, -5.065], "rev-vdW-DF2": [-5.988, -5.195], "rev-vdW-DF2 with spin–orbit coupling": [-5.952, -5.192], "optB86b-vdW": [-5.958, -5.161], "LDA": [-5.947, -5.3], "HSE06": [-6.343, -4.906]}, "their_places": {"r²SCAN+rVV10": ["0.17 of the way from Γ to K, with 11% and 89% on the layers from the bottom", "M, with 99% and 1% on the layers from the bottom"], "rev-vdW-DF2 with spin–orbit coupling": ["0.14 of the way from Γ to K, with 14% and 86% on the layers from the bottom", "M, with 99% and 1% on the layers from the bottom"], "HSE06": ["0.17 of the way from Γ to K, with 10% and 90% on the layers from the bottom", "M, with 99% and 1% on the layers from the bottom"]}}, "second hollow": {"sites": "AbC BaaB", "energy_over_the_first_hollow_meV_per_cell": {"r²SCAN+rVV10": 10.85, "optB86b-vdW": 11.24, "LDA": 18.87, "HSE06-D3(BJ)": 11.78}, "spacing_A": {"r²SCAN+rVV10": 3.139, "rev-vdW-DF2": 3.071, "optB86b-vdW": 3.077, "LDA": 2.96}, "potential's_step_mV": {"r²SCAN+rVV10": 204.6, "rev-vdW-DF2": 231.3, "optB86b-vdW": 233.3, "LDA": 190.4, "HSE06-D3(BJ)": 186.3}, "upward_force_left_on_the_upper_layer_eV_per_A_per_cell": {"HSE06-D3(BJ)": -0.083}, "electrons_moved_up_1e12_per_cm2": {"r²SCAN+rVV10": [0.2]}, "shear_mode_of_rigid_layers_per_cm": {"r²SCAN+rVV10": 14.3, "rev-vdW-DF2": 14.1, "optB86b-vdW": 14.2, "LDA": 13.1}, "breathing_mode_of_rigid_layers_per_cm": {"r²SCAN+rVV10": 31.9, "rev-vdW-DF2": 32.5, "optB86b-vdW": 32.5, "LDA": 32.5}, "gap_eV": {"r²SCAN+rVV10": 0.96, "rev-vdW-DF2": 0.755, "rev-vdW-DF2 with spin–orbit coupling": 0.724, "optB86b-vdW": 0.761, "LDA": 0.598, "HSE06": 1.427}, "valence_and_conduction_edges_against_the_vacuum_above_eV": {"r²SCAN+rVV10": [-6.059, -5.099], "rev-vdW-DF2": [-6.0, -5.245], "rev-vdW-DF2 with spin–orbit coupling": [-5.967, -5.242], "optB86b-vdW": [-5.972, -5.211], "LDA": [-5.971, -5.373], "HSE06": [-6.352, -4.925]}, "their_places": {"r²SCAN+rVV10": ["0.17 of the way from Γ to K, with 10% and 90% on the layers from the bottom", "M, with 99% and 1% on the layers from the bottom"], "rev-vdW-DF2 with spin–orbit coupling": ["0.14 of the way from Γ to K, with 13% and 87% on the layers from the bottom", "M, with 99% and 1% on the layers from the bottom"], "HSE06": ["0.17 of the way from Γ to K, with 10% and 90% on the layers from the bottom", "M, with 99% and 1% on the layers from the bottom"]}}, "bridge": {"sites": "midway between the hollows", "energy_over_the_first_hollow_meV_per_cell": {"r²SCAN+rVV10": 18.46, "LDA": 21.88, "HSE06-D3(BJ)": 24.74}, "spacing_A": {"r²SCAN+rVV10": 3.208, "LDA": 3.018}, "potential's_step_mV": {"r²SCAN+rVV10": 252.9, "LDA": 279.7, "HSE06-D3(BJ)": 223.6}, "upward_force_left_on_the_upper_layer_eV_per_A_per_cell": {"HSE06-D3(BJ)": -0.08}}, "eclipsed": {"sites": "AbC CbbC", "energy_over_the_first_hollow_meV_per_cell": {"r²SCAN+rVV10": 70.27, "optB86b-vdW": 70.41, "LDA": 62.1, "HSE06-D3(BJ)": 101.97}, "spacing_A": {"r²SCAN+rVV10": 3.68, "rev-vdW-DF2": 3.581, "optB86b-vdW": 3.58, "LDA": 3.487}, "potential's_step_mV": {"r²SCAN+rVV10": 349.9, "rev-vdW-DF2": 423.3, "optB86b-vdW": 421.7, "LDA": 447.7, "HSE06-D3(BJ)": 309.0}, "upward_force_left_on_the_upper_layer_eV_per_A_per_cell": {"HSE06-D3(BJ)": -0.074}}}, "sliding_between_the_hollows": {"change_in_the_step_from_the_first_to_the_second_mV": {"r²SCAN+rVV10": -39.7, "rev-vdW-DF2": -57.6, "optB86b-vdW": -56.6, "LDA": -86.7, "HSE06-D3(BJ)": -25.0}, "half_the_change_in_polarisation_pC_per_m": {"r²SCAN+rVV10": 0.176, "rev-vdW-DF2": 0.255, "optB86b-vdW": 0.251, "LDA": 0.384, "HSE06-D3(BJ)": 0.111}, "methods_agree_on_that_change's_sign": "yes", "methods_agree_on_the_lower_hollow": "yes", "barrier_from_the_lower_hollow_meV_per_cell": {"r²SCAN+rVV10": 19.06, "LDA": 23.7}, "barrier_from_the_lower_hollow_meV_per_A2": {"r²SCAN+rVV10": 1.634, "LDA": 2.095}, "barrier_from_the_higher_hollow_meV_per_cell": {"r²SCAN+rVV10": 8.2, "LDA": 4.83}, "largest_shear_stress_out_of_the_lower_hollow_MPa": {"r²SCAN+rVV10": 329.0, "optB86b-vdW": 346.0, "LDA": 409.0}}, "r²SCAN+rVV10_along_the_long_diagonal": {"shift_from_the_eclipsed_stacking_A": [0.0, 1.059, 2.119, 2.649, 3.178, 3.708, 4.238, 5.297], "energy_meV_per_cell": [70.27, 44.06, 0.0, 9.15, 18.46, 16.39, 10.85, 46.13], "spacing_A": [3.68, 3.422, 3.089, 3.147, 3.208, 3.186, 3.139, 3.438], "potential's_step_mV": [349.9, 318.7, 244.3, 255.0, 252.9, 227.0, 204.6, 307.2]}, "r²SCAN+rVV10_structure_in_the_first_hollow": {"cell_A": [[3.1784, -1.835, 0.0], [3.1784, 1.835, 0.0], [0.0, 0.0, 25.0]], "fractional_positions": {"S": "0.0000 0.0000 0.2864; 0.6667 0.6667 0.4021; 0.0000 0.0000 0.5256", "Zr": "0.3333 0.3333 0.3442", "Ga": "0.6667 0.6667 0.5669; 0.6667 0.6667 0.6643", "Se": "0.0000 0.0000 0.7122"}}, "run_times": ["r²SCAN+rVV10 relaxation in VASP, 10 runs (3 to 4 atoms): 58 to 804 s each on 8 vCPUs (AMD EPYC, Intel Xeon).", "r²SCAN+rVV10 relaxation in VASP, 10 runs (4 to 7 atoms): 437 to 1,948 s each on 16 vCPUs (AMD EPYC).", "r²SCAN+rVV10 single point and bands in VASP, 2 runs (7 atoms): 145 to 240 s each on 32 vCPUs (AMD EPYC).", "r²SCAN+rVV10 single points in VASP, 2 runs (7 atoms): 715 to 1,362 s each on 16 vCPUs (AMD EPYC, Intel Xeon).", "rev-vdW-DF2 relaxation in VASP, 13 runs (3 to 7 atoms): 40 to 396 s each on 8 vCPUs (AMD EPYC, Intel Xeon).", "rev-vdW-DF2 relaxation in VASP, 5 runs (7 atoms): 306 to 529 s each on 16 vCPUs (AMD EPYC, Intel Xeon).", "rev-vdW-DF2 single point and bands in VASP, 2 runs (7 atoms): 231 to 284 s each on 16 vCPUs (AMD EPYC, Intel Xeon).", "rev-vdW-DF2 single point and bands with spin–orbit coupling in VASP, 2 runs (7 atoms): 571 to 628 s each on 32 vCPUs (AMD EPYC).", "rev-vdW-DF2 single points in VASP, 2 runs (7 atoms): 488 to 547 s each on 8 vCPUs (AMD EPYC).", "optB86b-vdW relaxation in VASP, 13 runs (3 to 7 atoms): 43 to 388 s each on 8 vCPUs (AMD EPYC, Intel Xeon).", "optB86b-vdW relaxation in VASP, 5 runs (7 atoms): 360 to 639 s each on 16 vCPUs (AMD EPYC, Intel Xeon).", "optB86b-vdW single point and bands in VASP, 2 runs (7 atoms): 177 to 213 s each on 16 vCPUs (AMD EPYC).", "optB86b-vdW single points in VASP, 2 runs (7 atoms): 541 to 554 s each on 8 vCPUs (AMD EPYC).", "LDA relaxation in VASP, 13 runs (3 to 7 atoms): 20 to 267 s each on 8 vCPUs (AMD EPYC, Intel Xeon).", "LDA relaxation in VASP, 5 runs (7 atoms): 312 to 512 s each on 16 vCPUs (AMD EPYC, Intel Xeon).", "LDA single point and bands in VASP, 2 runs (7 atoms): 238 to 266 s each on 16 vCPUs (AMD EPYC).", "LDA single points in VASP, 2 runs (7 atoms): 429 to 695 s each on 8 vCPUs (AMD EPYC, Intel Xeon).", "HSE06-D3(BJ) single point in VASP, 4 runs (7 atoms): 1,739 to 3,155 s each on 32 vCPUs (AMD EPYC, Intel Xeon).", "r²SCAN+rVV10 single points with spin in VASP, 2 runs (7 atoms): 326 to 428 s each on 16 vCPUs (AMD EPYC).", "r²SCAN+rVV10 single points of the layers, together and alone, in VASP, 2 runs (7 atoms): 197 to 296 s each on 16 vCPUs (AMD EPYC).", "r²SCAN+rVV10 relaxation in VASP (7 atoms): 737 s on 32 vCPUs (AMD EPYC)."]}